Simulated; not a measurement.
{"formula": "Rb4Bi3SbSe8", "space_group": "R-3m", "property": "Mössbauer parameters", "of": {"nucleus": "121Sb"}, "method": {"name": "r²SCAN+rVV10", "program": "dft", "known_error": "In our tests its isomer shifts missed 16 measured ones by 0.5 mm/s on average, and its quadrupole couplings missed 83 measured ones of various elements, three of them Sb's, by 10% in the median."}, "notes": ["The parameters are for atoms at rest. Velocities are for the γ ray of 37.13 keV. The coupling is eQVzz, for the ground level's tabulated quadrupole moment Q of −543 mb (Stone, IAEA, INDC(NDS)-0833, 2021).", "The isomer shift is against InSb, from the density at the nucleus by a straight line that is fitted to the measured shifts of 16 sites. In our tests that line put InSb itself at +0.47 mm/s, and not at zero. How well it ranks similar crystals hasn't been tested.", "Spin–orbit coupling is left out, which can move the gradients at and beside Bi and Sb. In our tests it moved some heavy elements' by next to nothing, and Bi's in Bi₂Se₃ by over half.", "The remaining notes are on the crystal's structure and ground state.", "Without spin–orbit coupling, the gap in r²SCAN+rVV10 of a compound of Pb, Bi or Po can be far wider than the real one, as it is in PbTe and Bi₂Te₃.", "With spin–orbit coupling a gap in r²SCAN+rVV10 is usually too narrow, so it needn't be nearer the real one than the gap without."], "structure": {"cell": {"a": 8.522, "c": 23.898}, "sites": [["Rb", "3a", 0, 0, 0], ["Rb", "9e", 0.5, 0, 0], ["Bi", "9d", 0.5, 0, 0.5], ["Sb", "3b", 0, 0, 0.5], ["Se", "6c", 0, 0, 0.2354], ["Se", "18h", 0.1642, 0.8358, 0.568]], "relaxed_in": "r²SCAN+rVV10", "starting_structure": "a calculated one from the Alexandria database"}, "values": {"sites": {"Sb": {"isomer_shift_mm_per_s": -8.47, "quadrupole_coupling_mm_per_s": -0.24, "Vzz_1e21_V_per_m2": 0.54, "asymmetry": 0, "Vzz_axis": "along c"}}}, "ground_state": {"method": "r²SCAN+rVV10", "program": "dft", "energy_above_hull_meV_per_atom": 12, "magnetic_order": "none"}, "notes_on_the_results": {"notes": ["By Löwdin's projections, Sb's valence shell holds 1.96 s and 2.35 p electrons, of which the p orbital along the axis of Vzz holds 0.78 electrons, and the two across it 0.78 each on average. These counts move charge from anions to cations, so they compare only between sites with like neighbours, and to about 0.03 electron. In our tests an imbalance of under 0.2 electron followed the gradient poorly. In a few test crystals an s electron was worth about −19 mm/s of shift, and a p electron +1."]}, "run_times": {"this_property": ["r²SCAN+rVV10 single point with electric field gradients (16 atoms, 108 k-points): 12 s on 16 vCPUs (Intel Xeon).", "r²SCAN+rVV10 single point (16 atoms, 108 k-points): 14 s on 16 vCPUs (Intel Xeon).", "Together these used 6.9 vCPU-minutes."]}}